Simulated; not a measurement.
{"property": "hyperfine couplings of a paramagnetic defect, as ESR and ENDOR would see them", "host": "wurtzite GaN", "formula": "GaN", "defect": "Mn on a site of Ga", "symbol": "Mn_Ga", "charge": 0, "spin_S": "2", "method": "Every coupling is calculated by DFT, and not measured, in the plane-wave PAW program VASP 6.6.1 (a patched build), with the tensors as in Szász, Hornos, Marsman and Gali (Phys. Rev. B 88, 075202). Each is under its method's name: the screened hybrid HSE06; DD-PBE0, an unscreened hybrid with a share of 1/ε∞ = 0.184 of exact exchange (with ε∞ from r²SCAN in our DFT code); the meta-GGA r²SCAN; or the GGA PBEsol. With less exact exchange a trapped carrier tends to spread further. The cell has 156 sites, on r²SCAN's lattice from our DFT code, with the Γ point alone, a cutoff of 405 eV and the PAW files Ga_d_GW, Mn_pv and N. The starting structure and the spin came from an earlier search over sites, shapes and spins, in r²SCAN and HSE06 in our DFT code. HSE06 relaxed it at that spin, aiming at forces under 0.05 eV/Å. Each method was then made self-consistent at that one structure and spin, from HSE06's orbitals. To show the one k-point's error, which is probably smaller in the hybrids, PBEsol was also run on a 2×2×2 Monkhorst–Pack mesh. The contact term includes VASP's perturbative term for the core's polarisation at Mn and N, which VASP finds with a GGA's potential in every method. It leaves out the frozen core's polarisation at Ga. No zero-field splitting is given, since this method can't give one for spins on heavier atoms or on separate anions. The calculation is scalar-relativistic, with no spin–orbit coupling, and so has no g shift and no orbital term. It has no vibrations either. Nuclear spins, moments and abundances are from EasySpin's table, after Stone (IAEA INDC(NDS)-0658 and 0650).", "lab_check": "For transition-metal guests' own nuclei, the method missed its check against 28 measured couplings: HSE06's median error in a coupling's size was 39%, with 8 within 30%. DD-PBE0's was 39%, r²SCAN's 51% and PBEsol's 48%. Even the 16 d³ and d⁵ ions of V to Fe, which have little orbital moment, were all too small in size in HSE06, by 30 to 57%. The 5 d⁷ and d⁸ ions of Co, Ni and Cu, whose orbital term is left out, were all too large, by 15 to 216%. For nuclei other than transition-metal guests' own, the method passed its check against 73 measured couplings of 45 centres: HSE06's median error in a coupling's size was 7%, with 65 within 30%. DD-PBE0's was 7%, r²SCAN's 10% and PBEsol's 19%. HSE06's median error in 16 measured quadrupole couplings' sizes was 8%, and 58 of 71 centres had the point group of their source's model. Signs weren't checked, and many of the measured values were read from abstracts or from others' tables. Another 8 measured centres have no finished calculation.", "known_error": "In tests in HSE06 on a few centres, the largest coupling of the atom with the most spin changed by up to 7% in a cell twice as large (5 centres, in SiC, AlN, Si₃N₄ and HfO₂), by up to 3% with a higher cutoff and finer grids (9 centres), and by under 1% when relaxed further (10). In the first two of those tests, weaker couplings changed by up to 11% and 6%. All of those were at the Γ point. For five more centres in smaller cells of InGaZnO₄, In₂O₃ and ZnO, three of them at a mean-value point, the higher cutoff and finer grids changed none by over 4%. In narrower gaps the spin reaches further, and the errors are larger: for Se⁺ in Si, in PBEsol, 512 sites on a mesh changed the nearest Si's coupling by about 20%, and a weaker one by over a factor of two. Each PAW file was tested on a few small radicals or free ions, against all-electron X2C in PySCF in the same functional, with the coupling's operator by our own code. Each isotope below has VASP's error in a for the worst test with s-like spin, and for the worst with pure p or d spin, whose a comes from polarisation alone, where there was such a test. Those errors are percentages of the all-electron HSE06 value, and a positive one lies on the side away from zero. With p or d spin, much of r²SCAN's and PBEsol's difference from HSE06 in a is this error in the core's treatment, so b and the atoms' spins compare the functionals more fairly. The field gradients weren't tested in that way. Quadrupole couplings of B, Zn, Ga, Ge and In may be somewhat off. Searching 61 defects again, with three times the random moves, found a lower state at 7 of their 183 stable charges (4%).", "definitions": "Couplings are for H = S·A·I, with the state's whole spin S, and include the sign of the isotope's magnetic moment. The isotropic part a is the contact term. The axial part b is half of the dipolar principal value of largest size, so an axial tensor has a + 2b along its axis and a − b across it. At g = 2, 28.0 MHz splits a line by 1 mT. Vzz is the electric field gradient's principal value of largest size, and η is |Vxx − Vyy|/|Vzz|. In the methods other than HSE06, b and Vzz are from the principal values whose axes lie nearest to HSE06's. An atom's spin is the net spin, in electrons, of all the space that is nearer to it than to any other atom, so a vacancy's is shared among its neighbours. The parts by angular momentum are those within its PAW sphere, which misses much of a diffuse orbital and can take in some of a neighbour's. Places are in Å from the defect's middle. They and the axes are in the Cartesian frame of the primitive cell below. A small v is a vacancy.", "notes": ["Spin lies in the d shell of Mn. Except in high-spin d⁵ and octahedral d³, the missing orbital term can change its couplings by up to a factor of three, or even their sign."], "structure_in_HSE06": {"in_words": "One Mn lies on a 4-fold site of Ga, with 4 N at 1.91 to 2.01 Å.", "atoms_as_element_x_y_z_spin": ["Mn 0.00 0.00 0.00 3.81", "N 0.00 0.01 1.91 -0.10", "N -0.01 1.89 -0.62 0.05", "N 1.64 -0.96 -0.62 0.05", "N -1.65 -0.96 -0.64 0.05"]}, "spin_on_all_atoms_by_element": {"HSE06": {"Ga": 0.1, "Mn": 3.81, "N": 0.09}, "DD-PBE0": {"Ga": 0.11, "Mn": 3.75, "N": 0.14}, "r²SCAN": {"Ga": 0.12, "Mn": 3.7, "N": 0.17}, "PBEsol": {"Ga": 0.16, "Mn": 3.54, "N": 0.31}, "PBEsol on the mesh": {"Ga": 0.16, "Mn": 3.53, "N": 0.31}}, "isotopes": {"⁵⁵Mn": {"I": "5/2", "γ/2π_MHz/T": 10.529, "Q_barn": 0.33, "natural_abundance_percent": 100.0, "tests_on_radicals": {"with pure d spin": {"all_electron_a_in_HSE06_MHz": -291, "VASP's_error_percent": {"HSE06": -9, "r²SCAN": 13, "PBEsol": 0}}}}, "⁶⁹Ga": {"I": "3/2", "γ/2π_MHz/T": 10.248, "Q_barn": 0.171, "natural_abundance_percent": 60.108, "tests_on_radicals": {"with s-like spin": {"all_electron_a_in_HSE06_MHz": 1783, "VASP's_error_percent": {"HSE06": -1, "r²SCAN": -3, "PBEsol": 0}}, "with pure p spin": {"all_electron_a_in_HSE06_MHz": -310, "VASP's_error_percent": {"HSE06": 22, "r²SCAN": 31, "PBEsol": 5}}, "VASP's_error_in_b_in_HSE06_percent": -2}}, "¹⁴N": {"I": "1", "γ/2π_MHz/T": 3.078, "Q_barn": 0.02044, "natural_abundance_percent": 99.632, "tests_on_radicals": {"with s-like spin": {"all_electron_a_in_HSE06_MHz": 127, "VASP's_error_percent": {"HSE06": 2, "r²SCAN": 13, "PBEsol": 5}}, "with pure p spin": {"all_electron_a_in_HSE06_MHz": 26.2, "VASP's_error_percent": {"HSE06": 6, "r²SCAN": 67, "PBEsol": 22}}, "VASP's_error_in_b_in_HSE06_percent": 3}}}, "about_the_shells": "No symmetry was imposed on the runs. The approximate point group has those of the crystal's operations that keep the nearby atoms within 0.07 Å (0.2 Å in a flexible network, if its bonds match), and the main spins and their couplings within 15%, in HSE06 or on a mesh if one was run. Spins and tensors are averaged over it, since the supercell and its k-point often have less symmetry than the defect. Where they split like nuclei by more than that, the group found is too low. A shell is the nuclei of one element that lie about as far from the defect's middle and whose principal values match within about 5% of the largest, by symmetry or by chance. Its values are their mean, and its place, neighbours and axis are those of one of them. Only the defect's own atoms, those with the most spin and the most strongly coupled are given, and none that lies nearly as close to the defect's image in the next cell. The values are for one frozen structure, whose spin can be gathered on fewer atoms than ESR finds. A real centre that hops or tunnels between like distortions shows their average, and one on another of the host's sites may differ.", "approximate_point_group": "C3v", "shells": [{"nucleus": "⁵⁵Mn", "count": 1, "role": "the defect's own and the one with the most spin in HSE06", "place_Å": "0.00 0.00 0.00", "neighbours": "4 N at 1.91 to 2.01 Å", "spin_on_each_atom": {"HSE06": 3.811, "DD-PBE0": 3.749, "r²SCAN": 3.702, "PBEsol": 3.536, "PBEsol on the mesh": 3.53}, "spin_in_its_sphere_in_HSE06": {"s": 0.024, "p": 0.051, "d": 3.646}, "isotropic_a_MHz": {"HSE06": -100, "DD-PBE0": -97.7, "r²SCAN": -72.9, "PBEsol": -85.9, "PBEsol on the mesh": -85.5}, "core's_part_of_a_in_HSE06_MHz": -235, "axial_b_MHz": {"HSE06": -31.0, "DD-PBE0": -30.6, "r²SCAN": -29.3, "PBEsol": -28.2, "PBEsol on the mesh": -27.9}, "principal_values_in_HSE06_MHz": [-162, -69.1, -69.1], "axis_of_b_in_HSE06": "0.00 0.00 1.00", "quadrupole_coupling_eQVzz/h_MHz": {"HSE06": 109, "DD-PBE0": 106, "r²SCAN": 101, "PBEsol": 93.9, "PBEsol on the mesh": 92.9}, "η_in_HSE06": 0.0}, {"nucleus": "⁶⁹Ga", "count": 3, "place_Å": "1.61 -0.93 2.57", "from_the_nearest_atom_with_the_most_spin_Å": 3.17, "neighbours": "4 N at 1.94 to 1.97 Å", "spin_on_each_atom": {"HSE06": 0.009, "DD-PBE0": 0.009, "r²SCAN": 0.011, "PBEsol": 0.012, "PBEsol on the mesh": 0.012}, "spin_in_its_sphere_in_HSE06": {"s": 0.004, "p": 0.007}, "isotropic_a_MHz": {"HSE06": 18.1, "DD-PBE0": 18.7, "r²SCAN": 22.1, "PBEsol": 22.3, "PBEsol on the mesh": 22.9}, "axial_b_MHz": {"HSE06": 1.15, "DD-PBE0": 1.2, "r²SCAN": 1.25, "PBEsol": 1.4, "PBEsol on the mesh": 1.38}, "principal_values_in_HSE06_MHz": [20.4, 17.1, 16.8], "axis_of_b_in_HSE06": "0.77 -0.44 0.47", "quadrupole_coupling_eQVzz/h_MHz": {"HSE06": 7.81, "DD-PBE0": 7.75, "r²SCAN": 7.52, "PBEsol": 7.6, "PBEsol on the mesh": 7.67}, "η_in_HSE06": 0.87}, {"nucleus": "⁶⁹Ga", "count": 6, "place_Å": "3.19 -0.01 0.00", "from_the_nearest_atom_with_the_most_spin_Å": 3.19, "neighbours": "4 N at 1.93 to 1.96 Å", "spin_on_each_atom": {"HSE06": 0.01, "DD-PBE0": 0.011, "r²SCAN": 0.012, "PBEsol": 0.015, "PBEsol on the mesh": 0.015}, "spin_in_its_sphere_in_HSE06": {"s": 0.003, "p": 0.004, "d": 0.003}, "isotropic_a_MHz": {"HSE06": 12.8, "DD-PBE0": 13.8, "r²SCAN": 15.7, "PBEsol": 18.1, "PBEsol on the mesh": 19.1}, "axial_b_MHz": {"HSE06": 0.89, "DD-PBE0": 0.92, "r²SCAN": 0.93, "PBEsol": 1.02, "PBEsol on the mesh": 1.0}, "principal_values_in_HSE06_MHz": [14.6, 12.4, 11.4], "axis_of_b_in_HSE06": "0.86 0.41 0.30", "quadrupole_coupling_eQVzz/h_MHz": {"HSE06": 4.47, "DD-PBE0": 4.38, "r²SCAN": 4.36, "PBEsol": 4.02, "PBEsol on the mesh": 4.07}, "η_in_HSE06": 0.96}, {"nucleus": "¹⁴N", "count": 1, "place_Å": "0.00 0.01 1.91", "from_the_nearest_atom_with_the_most_spin_Å": 1.91, "neighbours": "1 Mn at 1.91 Å and 3 Ga at 1.97 to 1.98 Å", "spin_on_each_atom": {"HSE06": -0.095, "DD-PBE0": -0.074, "r²SCAN": -0.062, "PBEsol": -0.014, "PBEsol on the mesh": -0.015}, "spin_in_its_sphere_in_HSE06": {"s": -0.008, "p": -0.088}, "isotropic_a_MHz": {"HSE06": -4.04, "DD-PBE0": -3.51, "r²SCAN": -2.75, "PBEsol": -2.39, "PBEsol on the mesh": -2.32}, "core's_part_of_a_in_HSE06_MHz": 1.52, "axial_b_MHz": {"HSE06": -1.85, "DD-PBE0": -1.68, "r²SCAN": -1.58, "PBEsol": -1.18, "PBEsol on the mesh": -1.18}, "principal_values_in_HSE06_MHz": [-7.75, -2.19, -2.19], "axis_of_b_in_HSE06": "0.00 0.00 1.00", "quadrupole_coupling_eQVzz/h_MHz": {"HSE06": 0.96, "DD-PBE0": 0.89, "r²SCAN": 0.82, "PBEsol": 0.64, "PBEsol on the mesh": 0.62}, "η_in_HSE06": 0.0}, {"nucleus": "⁶⁹Ga", "count": 3, "place_Å": "1.59 -0.93 -2.58", "from_the_nearest_atom_with_the_most_spin_Å": 3.17, "neighbours": "4 N at 1.95 to 1.96 Å", "spin_on_each_atom": {"HSE06": 0.003, "DD-PBE0": 0.003, "r²SCAN": 0.003, "PBEsol": 0.005, "PBEsol on the mesh": 0.005}, "spin_in_its_sphere_in_HSE06": {"s": 0.001}, "isotropic_a_MHz": {"HSE06": 6.54, "DD-PBE0": 6.93, "r²SCAN": 8.12, "PBEsol": 8.58, "PBEsol on the mesh": 8.57}, "axial_b_MHz": {"HSE06": 0.56, "DD-PBE0": 0.56, "r²SCAN": 0.53, "PBEsol": 0.55, "PBEsol on the mesh": 0.56}, "principal_values_in_HSE06_MHz": [7.65, 5.99, 5.96], "axis_of_b_in_HSE06": "-0.57 0.33 0.76", "quadrupole_coupling_eQVzz/h_MHz": {"HSE06": 3.47, "DD-PBE0": 3.61, "r²SCAN": 3.78, "PBEsol": 4.09, "PBEsol on the mesh": 4.13}, "η_in_HSE06": 0.18}, {"nucleus": "¹⁴N", "count": 3, "place_Å": "1.64 -0.96 -0.62", "from_the_nearest_atom_with_the_most_spin_Å": 2.0, "neighbours": "3 Ga at 1.92 to 1.96 Å and 1 Mn at 2.00 Å", "spin_on_each_atom": {"HSE06": 0.054, "DD-PBE0": 0.062, "r²SCAN": 0.07, "PBEsol": 0.088, "PBEsol on the mesh": 0.087}, "spin_in_its_sphere_in_HSE06": {"s": 0.003, "p": 0.015}, "isotropic_a_MHz": {"HSE06": 2.65, "DD-PBE0": 2.72, "r²SCAN": 3.8, "PBEsol": 2.59, "PBEsol on the mesh": 2.66}, "core's_part_of_a_in_HSE06_MHz": -0.33, "axial_b_MHz": {"HSE06": -0.7, "DD-PBE0": -0.7, "r²SCAN": -0.74, "PBEsol": -0.7, "PBEsol on the mesh": -0.66}, "principal_values_in_HSE06_MHz": [4.03, 2.68, 1.25], "quadrupole_coupling_eQVzz/h_MHz": {"HSE06": -1.19, "DD-PBE0": -1.16, "r²SCAN": -1.14, "PBEsol": -1.05, "PBEsol on the mesh": -1.02}, "η_in_HSE06": 0.5}, {"nucleus": "¹⁴N", "count": 6, "place_Å": "4.79 -0.93 -0.64", "from_the_nearest_atom_with_the_most_spin_Å": 4.92, "neighbours": "4 Ga at 1.94 to 1.95 Å", "spin_on_each_atom": {"HSE06": 0.005, "DD-PBE0": 0.006, "r²SCAN": 0.007, "PBEsol": 0.009, "PBEsol on the mesh": 0.008}, "spin_in_its_sphere_in_HSE06": {"s": 0.001, "p": 0.003}, "isotropic_a_MHz": {"HSE06": 0.57, "DD-PBE0": 0.62, "r²SCAN": 0.78, "PBEsol": 0.89, "PBEsol on the mesh": 1.03}, "core's_part_of_a_in_HSE06_MHz": -0.06, "axial_b_MHz": {"HSE06": 0.11, "DD-PBE0": 0.11, "r²SCAN": 0.12, "PBEsol": 0.14, "PBEsol on the mesh": 0.13}, "principal_values_in_HSE06_MHz": [0.78, 0.46, 0.46], "axis_of_b_in_HSE06": "0.97 -0.19 -0.15", "quadrupole_coupling_eQVzz/h_MHz": {"HSE06": -0.14, "DD-PBE0": -0.13, "r²SCAN": -0.13, "PBEsol": -0.12, "PBEsol on the mesh": -0.11}, "η_in_HSE06": 0.49}, {"nucleus": "⁶⁹Ga", "count": 3, "place_Å": "-3.19 1.83 -2.59", "from_the_nearest_atom_with_the_most_spin_Å": 4.5, "neighbours": "4 N at 1.94 to 1.95 Å", "spin_on_each_atom": {"HSE06": 0.0, "DD-PBE0": 0.0, "r²SCAN": 0.0, "PBEsol": 0.0, "PBEsol on the mesh": 0.0}, "isotropic_a_MHz": {"HSE06": 0.23, "DD-PBE0": 0.24, "r²SCAN": 0.31, "PBEsol": 0.27, "PBEsol on the mesh": 0.18}, "axial_b_MHz": {"HSE06": 0.21, "DD-PBE0": 0.2, "r²SCAN": 0.2, "PBEsol": 0.2, "PBEsol on the mesh": 0.2}, "principal_values_in_HSE06_MHz": [0.64, 0.03, 0.01], "axis_of_b_in_HSE06": "0.69 -0.40 0.60", "quadrupole_coupling_eQVzz/h_MHz": {"HSE06": 1.78, "DD-PBE0": 1.73, "r²SCAN": 1.74, "PBEsol": 1.52, "PBEsol on the mesh": 1.6}, "η_in_HSE06": 0.0}], "agreement_between_methods": {"about": "Each is against HSE06. The overlap is 1 − Σ|s − s′|/Σ(|s| + |s′|) over all atoms, and is 1 where their spins are the same. The counts and the mean are over the shells above that have a principal value of 5 MHz or more in HSE06, and the mean is of the changes' sizes, in the principal value whose axis lies nearest to that of HSE06's largest.", "DD-PBE0": {"overlap_of_the_atoms'_spins": 0.99, "shells_with_the_same_sign_of_a": "5 of 5", "same_strongest_shell": true, "mean_change_in_the_largest_principal_value_percent": 6}, "r²SCAN": {"overlap_of_the_atoms'_spins": 0.97, "shells_with_the_same_sign_of_a": "5 of 5", "same_strongest_shell": true, "mean_change_in_the_largest_principal_value_percent": 21}, "PBEsol": {"overlap_of_the_atoms'_spins": 0.93, "shells_with_the_same_sign_of_a": "5 of 5", "same_strongest_shell": true, "mean_change_in_the_largest_principal_value_percent": 28}}, "host_crystal": {"space_group": "P6_3mc", "primitive_cell_Å": ["3.1839 0.0000 0.0000", "-1.5920 2.7574 0.0000", "0.0000 0.0000 5.1846"], "supercell_matrix": [[3, -1, 1], [-2, -3, 2], [1, -2, -2]], "nearest_image_Å": 12.6}, "run_times": ["a rough start in PBEsol or PBEsol+U, an HSE06 relaxation, and the couplings in HSE06 and then in the three other methods, and in PBEsol on a mesh, in VASP (156 atoms): 6,989 s on 32 vCPUs (Intel Xeon)."]}